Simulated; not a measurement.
{"formula": "BiScO3", "space_group": "R3c", "property": "point defect", "of": {"defect": "interstitial Bi"}, "method": {"name": "r²SCAN supercell at one k-point, searched from several starting structures in PBEsol, corrected for its size, and set against HSE06's band edges", "program": "VASP 6.6.1, with our DFT code for the band edges and the permittivity, and pydefect 0.10.1 for the correction"}, "notes": ["Charges from +5 to −3 were calculated, in a supercell of 60 atoms whose images lie 10.0 Å apart. There, at one mean-value k-point, away from Γ, VASP relaxed 30 defect structures with PBEsol, and then, with r²SCAN, the best at each charge that the defect held. A relaxation stops, often at its first step in the second functional, once it is predicted to gain under 4 meV more in the first or 8 meV in the second, and that gain is counted. One that runs out of steps may have up to 50 meV left. The size correction (after Kumagai and Oba) uses a static permittivity of 26 to 40 by axis.", "The band edges are HSE06's, by our DFT code, 4.3 eV apart. Aligned by the mean electrostatic potential, HSE06's valence-band top lies 0.51 eV below r²SCAN's, and its conduction-band bottom 0.20 eV above r²SCAN's, whose gap is 3.58 eV with the supercell's settings. These values leave out spin–orbit coupling, which narrows the ground state's gap by 0.46 eV. Unless it is said below, a deep level stays put while those edges move, so its depth changes by that edge's shift.", "Each charge's spin was chosen at a k-point that splits degenerate levels, and in PBEsol unless another came close there, so a higher one may be the true one. Only its likeliest places were calculated, so a lower one may have been missed. Only the nearest neighbours are listed, so longer bonds may be left out.", "The remaining notes are on the crystal's structure and ground state.", "With spin–orbit coupling a gap in r²SCAN is usually too narrow, so it needn't be nearer the real one than the gap without."], "caution": "Some of these results are doubtful; see the notes after them.", "structure": {"cell": {"a": 5.756, "c": 14.423}, "sites": [["Bi", "6a", 0, 0, 0], ["Sc", "6a", 0, 0, 0.2148], ["O", "18b", 0.1013, 0.359, 0.2772]], "relaxed_in": "r²SCAN", "starting_structure": "a calculated one from the Materials Project"}, "values": {"stable_charges": null, "transition_levels": null, "formation_energy_with_fermi_level_at_valence_band_top_eV": null, "formation_energy_with_fermi_level_in_mid_gap_eV": null}, "ground_state": {"method": "r²SCAN", "program": "our DFT code", "energy_above_hull_meV_per_atom": 27, "magnetic_order": "none"}, "notes_on_the_results": {"notes": ["The defect's levels aren't settled, since at a charge of 0 the whole cell rearranged. Started from the same rearrangement, the perfect supercell gains nothing that matters in PBEsol, so the rearrangement is the defect's own, and reaches too far for this cell.", "The study goes on without counting those runs of the defect, so none of the numbers below is settled. As the Fermi level rises through the gap, the defect's charge goes from +5 to +3, then +1, then −1, then −3. (+5/+3) lies 0.74 eV above the valence-band top and 3.54 eV below the conduction-band bottom. It takes more than one electron at once, but there the charge +4 lies 0.06 eV higher, so near that a negative U isn't shown. (+3/+1) lies 2.45 eV above the valence-band top and 1.83 eV below the conduction-band bottom. It takes more than one electron at once (negative U), and there the charge +2 lies 0.25 eV higher. (+1/−1) lies 3.15 eV above the valence-band top and 1.14 eV below the conduction-band bottom. It takes more than one electron at once (negative U), and there the charge 0 lies 0.56 eV higher. (−1/−3) lies 3.39 eV above the valence-band top and 0.90 eV below the conduction-band bottom. It takes more than one electron at once (negative U), and there the charge −2 lies 0.45 eV higher.", "At a charge of +3, it has 4 O at 2.15 to 2.32 Å, and 2 Bi atoms have moved 0.7 to 0.9 Å away from it. At a charge of +1, it has 4 O at 2.27 to 2.42 Å, and one Bi atom has moved 1.0 Å away from it. At a charge of +5, it has 4 O at 2.15 to 2.31 Å, and 2 Bi atoms have moved 0.7 to 0.9 Å away from it. At a charge of −1, it has 2 O at 2.32 Å and 1 Bi at 2.81 Å, and 2 O atoms have moved 0.8 to 1.1 Å away from it. At a charge of −3, it has 3 Sc at 2.76 to 3.33 Å, 3 Bi at 2.77 to 3.09 Å and 6 O at 2.85 to 3.10 Å, and one O atom has moved 1.5 Å away from it.", "Formation energy, not settled: 4.92 eV with the Fermi level in mid-gap (−3.00 eV at the valence-band top and 3.61 eV at the conduction-band bottom), under the conditions of growth that favour the defect most, with a chemical potential, counted from the element at 0 K, of 0.00 eV for Bi, in equilibrium with elemental Bi. Under the conditions that favour it least, it costs 1.56 eV more. Where the energy is below zero, the defect would form until it had moved the Fermi level. These energies put the crystal 27 meV per atom above its competing phases of other formulas, which is within the functional's error, so it is taken as level with them, which narrows the chemical potentials' range or fixes them.", "At a charge of +1 the defect can capture a hole from the valence-band top, which frees 2.20 eV. Its luminescence isn't settled, since its levels aren't, so these numbers are only for information. The atoms then move, by 3.4 amu^½ Å in mass-weighted distance, and give 0.67 eV to phonons, so the emission peaks at 1.53 eV. Of that relaxation, 0.30 eV is the correction for the cell's size, mostly for the ions' polarisation beyond it. The motion and its forces are only those within the cell. By the forces that set off that motion, the phonons' mean energy is 43 meV, and so the Huang–Rhys factor is 16. That makes the band 0.40 eV wide at half its height in the cold, and 0.49 eV at 300 K. The two states' parabolas cross 0.87 eV up, which is the classical barrier to capture without light. Any error in HSE06's gap passes into these energies. This capture is at the level (+2/+1), 2.20 eV above the valence-band top and 2.08 eV below the conduction-band bottom. That isn't among the levels above, since the state at a charge of +2 misses being stable by 0.25 eV where it comes nearest. In that state, with one unpaired electron and 47% of the atoms' spin on two Bi, it has 4 O at 2.26 to 2.41 Å, and one Bi atom has moved 1.1 Å away from it.", "At a charge of +1, 0, −1 and −3 at least one starting structure didn't settle, or rearranged the whole cell, and is left out. At a charge of +5 the correction for the cell's size is 2.5 eV. It takes the charge as a point, and hasn't been tested here at so high a charge, so what rests on that state is less sure than usual.", "These further numbers aren't settled. Another state at a charge of 0 isn't counted, since the whole cell rearranged. If it is counted, then by r²SCAN's own states, at +5, +4, +3, +2, +1, 0, −1, −2 and −3, the uncounted state at a charge of 0 misses being stable by 0.14 eV.", "Another form of this crystal is 2 meV per atom lower, so this one may be unstable to a distortion that this supercell can't hold.", "The remaining notes are on the crystal's structure and ground state.", "Without spin–orbit coupling, a wide gap in r²SCAN of an oxide of Bi is typically within about 10% of the measured edge of absorption."], "on_the_method": {"known_error": "This sort of defect wasn't checked systematically, but donors' levels deeper than 0.1 eV were 0.4 eV from measured ones on average, and anion vacancies' 0.6 eV; formation energies were 0.5 eV off for Schottky and Frenkel pairs, nearly all in halides, and a like calculation of neutral oxygen vacancies was 0.8 eV off."}}, "run_times": {"this_property": ["Our DFT code, r²SCAN single point (10 atoms, 4×4×4 k-mesh): 10 s on 4 vCPUs (Intel Xeon).", "Our DFT code, HSE06 single point with band energies (10 atoms, 50 k-points, bands at 4 k-points): 23 s on 16 vCPUs (AMD EPYC).", "Our DFT code, r²SCAN single point with band energies (10 atoms, 5×5×5 k-mesh, bands at 4 k-points): 6 s on 4 vCPUs (AMD EPYC 9R45).", "Our DFT code, r²SCAN DFPT Γ-point phonons, permittivity and Born charges with their ground state (10 atoms, 4×4×4 k-mesh, further k-points of its own for the field's response): 18 s on 16 vCPUs (AMD EPYC).", "pydefect, finite-size charge corrections, 38 runs: 2 to 3 s each on 4 vCPUs, summing to 78 s.", "Its runs, timed or not, include those on the perfect crystal, and any on an element, but not those behind its hull of competing phases."]}}